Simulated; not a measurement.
{"title": "Co-reactant's ligand exchange, on amorphous SiO₂ with 4.1 OH per nm²: first BCl₃ binds at O–H and loses Cl as HCl; then the grafted group loses Cl as HCl to another O–H; and in this step H₂O replaces the grafted group's Cl with OH, releasing HCl", "sort": "co-reactant's ligand exchange", "process": "Steps of this sort occur in a co-reactant's half-cycle of atomic layer deposition. These molecules and this surface are one of many combinations that were calculated for comparison, and need not be a working process.", "equation": "(O)₂BCl* + H₂O → (O)₂B(OH)* + HCl", "notation": "A star marks what is bound to the surface. The atoms before a grafted atom count the surface's hydrogens that its ligands have taken, and it may be bonded to more.", "surface": "amorphous SiO₂ with 4.1 OH per nm², carrying the product of O–H* + BCl₃ → O–BCl₂* + HCl, and then of O–H* + O–BCl₂* → (O)₂BCl* + HCl. Its B atom is bonded to two O of the face's own", "molecules": ["BCl₃, boron trichloride", "H₂O, water", "HCl, hydrogen chloride"], "series": [{"series": "on amorphous SiO₂ with 4.1 OH per nm²: first MCl₃ binds at O–H and loses Cl as HCl; then the grafted group loses Cl as HCl to another O–H; and in this step H₂O replaces the grafted group's Cl with OH, releasing HCl", "what_changes": "the central atom M", "here": "B"}], "method": {"slab": "The slab was cut from a glass that the learned potential PET-MAD-S 1.6 quenched from the melt, and that r²SCAN+rVV10 relaxed to zero stress. Its lower part is held, and the cut bonds there are capped with H or OH. That potential chose which silanols to condense, and annealed the top, and r²SCAN+rVV10 then chose among several forms. This is one patch of 1.5 nm² of one glass, whose sites differ from each other and from other patches'. It has strained small rings, and hollows about 5 Å deep. The first exchange was kept to silanols with another Si's within 3.2 Å, so that a second is in reach. For this record DFT relaxed all but the 34 held atoms of the slab's 101 (BSi₂₉H₁₀O₆₀Cl), in a periodic cell of 12.05 by 12.04 Å at 91° (1.45 nm²) that is 25 Å high. Any DFT that went into making the slab beforehand, as for its lattice constants, was done in our DFT code, another plane-wave PAW code.", "dft": "Plane-wave PAW DFT in VASP 6.6.1, with a cutoff of 500 eV, the Γ point alone, Gaussian smearing of 0.01 eV and a dipole correction. Each gas is one molecule in a box, at the same cutoff. The PAW datasets are VASP's B_GW, Cl_h, H_GW, O_GW_new and Si, whose projectors are applied in real space on slabs. Structures were converged on r²SCAN+rVV10's own forces, to 0.03 eV/Å unless a doubt says otherwise, by our optimiser, in which a learned potential only chooses the next point. Each energy is then a single point from a fresh start, with its total moment held at a whole number. Where a closed shell on a slab had orbitals that polarise easily, or a narrow gap, a start with opposed moments was tried too, and a triplet if that won, if the gap was narrow or, in r²SCAN+rVV10, if one atom had filled and empty levels close together. A molecule with a small gap was tried at other total moments. Other methods began from r²SCAN+rVV10's moments, and on a slab kept an open shell's total. The lowest state is given, and that search can miss a lower one. The values in HSE06-D3(BJ), rev-vdW-DF2 and RPBE are such single points on r²SCAN+rVV10's structures, and not those methods' own minima or saddles. RPBE has no dispersion term, so can put a state that dispersion binds, as it does a large adsorbed molecule, far too high. Short launches in RPBE start each run, seed its spins, and print the charges of r²SCAN+rVV10's orbitals, which they then hold still. Their energies and forces, of which VASP can warn, aren't used.", "search": "Paths were searched with the potential PET-MAD (PET-MAD-S 1.6, learned from r²SCAN without spin), with D3(BJ) added. From 3 choices of reacting atoms it relaxed 221 poses with the bonds half made, tried to climb from 13 of them to saddles, and drove the bonds from 20 other starts, and found 27 paths, repeats included. The choices were of these sorts: at the grafted B, with the molecule's hydrogen going straight to the Cl; at the grafted B, with the molecule's proton passed on by an OH bonded to one Si. A second learned potential made 127 further searches for saddles and relaxed 200 poses of the adsorbed gas. 4 of the lowest paths were then tried in DFT. The record gives one that runs downhill from the gas if there is one, and otherwise the lowest, preferring those without side reactions. Each saddle has a negative curvature in DFT, and was followed down on both sides. A lower path, or another reaction altogether, may exist. Any barrier between the gas and the path's start wasn't searched for in DFT.", "clusters": "A value “on a cluster” is the slab's in HSE06-D3(BJ), plus the named method's less HSE06-D3(BJ)'s on H10BClO7Si3, which is cut from each structure around the reacting atoms, with H on its 7 cut bonds. A gas is its own cluster. Those runs are PySCF's, all-electron and scalar-relativistic (X2C), with density fitting and no counterpoise correction. The functionals are in x2c-TZVPPall with added diffuse functions, and the VV10 and rVV10 terms are evaluated on densities that were converged without them. Whatever the cluster leaves out, such as most of a molecule's binding by dispersion, stays the hybrid's. As a test of the cut, the change from r²SCAN+rVV10 to HSE06-D3(BJ) in the barrier differs by 0.02 eV between cluster and slab, or 4% of that value. In six other cases, ωB97M-V's values on a cluster lay a mean 0.07 eV (6%) from its values on the whole slab in our DFT code, mostly binding more, and 0.19 eV (25%) for one adsorption.", "zero_point_terms": "They are harmonic, from the vibrations of 10 atoms at and around the reacting bonds, with all the others held. Each is for r²SCAN+rVV10's own states, and needn't suit a method whose value is between others. DFT's are from central differences of 0.03 Å, which soften the turning of an X–H, so that a free H₂'s or HF's reads up to about 200i cm⁻¹. "}, "known_errors": ["This sort of step missed our check against measurements. Against 4 measured apparent activation energies, of silanes with silica's OH and of water with Al–CH₃, with zero-point terms added, r²SCAN+rVV10 was off by 0.27 eV on average (31% of their mean size), and too low in 2. On the same structures the error was 0.26 eV (30%) in HSE06-D3(BJ), 0.28 eV (33%) in rev-vdW-DF2, 0.48 eV (56%) in RPBE. Of 5 differences over 0.3 eV between those cases, r²SCAN+rVV10 had the right sign in 3, and was off by 0.45 eV (55%) on average. One reference was measured in supercritical CO₂, and one is our slope through two measured rates. No barrier of a metal precursor, or on a nitride, was checked. As a rough test of energies, one molecule's ligand exchanges in r²SCAN+rVV10 released this share of a whole cycle's measured heat, which includes the film's condensation: 72% for Al₂O₃. These checks, and any counts of repeated searches, are from calculations in our DFT code, another code. On our DFT code's structures for 81 cases, VASP's barriers and energies differed from that code's by a mean 0.016 eV in r²SCAN+rVV10 (1.4% of their mean size), by 0.009 eV or less in HSE06-D3(BJ) and RPBE (under 1%), and by 0.031 eV in rev-vdW-DF2 (3%). In the 38 quickest of 64 cases that were repeated whole, r²SCAN+rVV10's values differed by a median 0.013 eV (1%). But three of those searches ended with another path or site, and had values up to fourfold, or 1.5 eV, apart.", "In 97 random steps of this kind, searched with one potential, a second search with twice the tries found a path more than 0.1 eV lower, or one with no barrier, in 16, where barriers averaged 0.9 eV. Three slower ones hadn't ended, and neither search can find a mechanism that wasn't among its routes.", "In our DFT code, a finer k-mesh moved barriers and reaction energies by under 0.01 eV on average (under 1%), and by 0.17 eV at most.", "Energies are electronic ones, extrapolated to no smearing, with no zero-point, thermal or entropy terms and no spin–orbit coupling. They hold for this slab and coverage, and the slab's size wasn't varied for this case."], "reacting_bonds": {"site_and_mechanism": "at the grafted B, with the molecule's proton passed on by an OH bonded to one Si", "bonds_to_form": ["B100–O102", "H103–O92", "H93–Cl101"], "bonds_to_break": ["O102–H103", "O92–H93"], "bonds_free_to_break_or_stay": ["B100–Cl101"]}, "outcome": "One saddle was found on the path.", "values": [{"quantity": "barrier", "definition": "The energy of the saddle less that of the path's start.", "eV": {"r²SCAN+rVV10": 0.39, "HSE06-D3(BJ)": 0.47, "rev-vdW-DF2": 0.38, "RPBE": 0.5, "ωB97M-V on a cluster": 0.54}, "agreement": "The slab's 3 methods with dispersion span 0.09 eV, or 23% of r²SCAN+rVV10's value.", "zero_point_term_to_add_eV": {"r²SCAN+rVV10": -0.09}}, {"quantity": "saddle's energy from the gas", "definition": "The energy of the saddle less that of the reactants apart. It's negative where the saddle lies below the gas's level.", "eV": {"r²SCAN+rVV10": -0.14, "HSE06-D3(BJ)": 0.08, "rev-vdW-DF2": -0.04, "RPBE": 0.87, "ωB97M-V on a cluster": 0.12}, "agreement": "The slab's 3 methods with dispersion disagree on the sign, and span 0.22 eV, or 157% of r²SCAN+rVV10's value. RPBE, without dispersion, has the opposite sign to r²SCAN+rVV10. ωB97M-V on a cluster has the opposite sign to r²SCAN+rVV10.", "zero_point_term_to_add_eV": {"r²SCAN+rVV10": 0.05}}, {"quantity": "reverse barrier", "definition": "The energy of the saddle less that of the path's end.", "eV": {"r²SCAN+rVV10": 0.65, "HSE06-D3(BJ)": 0.75, "rev-vdW-DF2": 0.65, "RPBE": 1.11, "ωB97M-V on a cluster": 0.82}, "agreement": "The slab's 3 methods with dispersion span 0.10 eV, or 15% of r²SCAN+rVV10's value.", "zero_point_term_to_add_eV": {"r²SCAN+rVV10": -0.01}}, {"quantity": "largest rise", "definition": "Each method's own largest rise from one state to a later one, between the reactants and the products, among the states that it calculated. In r²SCAN+rVV10 it's from the path's start to the saddle.", "eV": {"r²SCAN+rVV10": 0.39, "HSE06-D3(BJ)": 0.47, "rev-vdW-DF2": 0.38, "RPBE": 0.87, "ωB97M-V on a cluster": 0.54}, "agreement": "The slab's 3 methods with dispersion span 0.09 eV, or 23% of r²SCAN+rVV10's value.", "zero_point_term_to_add_eV": {"r²SCAN+rVV10": -0.09}}, {"quantity": "adsorption energy", "definition": "The energy of the path's start less that of the reactants apart. It's negative where the gas binds. In that state B100–O102 formed already, though none of the step's bonds has parted. Only places near the reacting sites were searched.", "eV": {"r²SCAN+rVV10": -0.54, "HSE06-D3(BJ)": -0.4, "rev-vdW-DF2": -0.43, "RPBE": 0.37, "ωB97M-V on a cluster": -0.42}, "agreement": "The slab's 3 methods with dispersion agree on the sign, and span 0.14 eV, or 26% of r²SCAN+rVV10's value. RPBE, without dispersion, has the opposite sign to r²SCAN+rVV10.", "zero_point_term_to_add_eV": {"r²SCAN+rVV10": 0.15}}, {"quantity": "reaction energy", "definition": "The energy of the products apart less that of the reactants apart. It's negative where the step releases energy. The surface after was relaxed from this path's end, and may not be in its lowest form.", "eV": {"r²SCAN+rVV10": -0.45, "HSE06-D3(BJ)": -0.35, "rev-vdW-DF2": -0.4, "RPBE": -0.26, "ωB97M-V on a cluster": -0.42}, "agreement": "The slab's 3 methods with dispersion agree on the sign, and span 0.10 eV, or 22% of r²SCAN+rVV10's value. RPBE, without dispersion, has the same sign as r²SCAN+rVV10.", "zero_point_term_to_add_eV": {"r²SCAN+rVV10": 0.0}}, {"quantity": "reaction energy to the lowest product found", "definition": "The same equation's energy, to the lowest product of a separate search over sites and conformers, which a learned potential proposed and DFT relaxed. No path to that product was calculated. This case's series take this value. Its route or site, before it relaxed: at the grafted B, with the molecule's hydrogen going straight to the Cl. In it B100 is bonded to O102, O99 and O96; O102 is bonded to H104 and B100.", "eV": {"r²SCAN+rVV10": -0.77, "HSE06-D3(BJ)": -0.7, "rev-vdW-DF2": -0.72, "RPBE": -0.61}, "agreement": "The slab's 3 methods with dispersion agree on the sign, and span 0.07 eV, or 9% of r²SCAN+rVV10's value. RPBE, without dispersion, has the same sign as r²SCAN+rVV10."}, {"quantity": "reaction energy before anything leaves", "definition": "The energy of the path's end less that of the reactants apart.", "eV": {"r²SCAN+rVV10": -0.79, "HSE06-D3(BJ)": -0.67, "rev-vdW-DF2": -0.69, "RPBE": -0.24, "ωB97M-V on a cluster": -0.7}, "agreement": "The slab's 3 methods with dispersion agree on the sign, and span 0.12 eV, or 15% of r²SCAN+rVV10's value. RPBE, without dispersion, has the same sign as r²SCAN+rVV10.", "zero_point_term_to_add_eV": {"r²SCAN+rVV10": 0.07}}, {"quantity": "desorption energy of what leaves", "definition": "The energy of the products apart less that of the path's end. It includes the surface's relaxation afterwards, and no barrier to it was searched for.", "eV": {"r²SCAN+rVV10": 0.33, "HSE06-D3(BJ)": 0.32, "rev-vdW-DF2": 0.3, "RPBE": -0.02, "ωB97M-V on a cluster": 0.28}, "agreement": "The slab's 3 methods with dispersion agree on the sign, and span 0.03 eV, or 9% of r²SCAN+rVV10's value.", "zero_point_term_to_add_eV": {"r²SCAN+rVV10": -0.06}}], "rate_constants": {"about": "log₁₀ of rates in s⁻¹ over one saddle at one site, by harmonic transition-state theory. Each takes its method's energies, and r²SCAN+rVV10's quantum vibrations of the atoms that the zero-point terms cover, with those under 50 cm⁻¹ raised to that. The spread is that of the methods with dispersion. It isn't the whole error, since tunnelling, other paths, anharmonic motion and the other atoms' entropy are left out. None is given where a barrier is too low for the theory, or from a molecule that the method binds by under 3kT. They haven't been checked against measurements, and aren't rates of growth or etching.", "tables": [{"of": "From the gas over the saddle. It's for a free site and an ideal gas at 1 Torr, and holds while adsorbed molecules mostly desorb again. None is given where they would mostly fill the site.", "rates": [{"celsius": 100, "log10_per_second": {"r²SCAN+rVV10": 2.6, "HSE06-D3(BJ)": -0.4, "rev-vdW-DF2": 1.2, "RPBE": -11.1, "ωB97M-V on a cluster": -1.0}, "spread_in_decades": 3.6}, {"celsius": 200, "log10_per_second": {"r²SCAN+rVV10": 2.1, "HSE06-D3(BJ)": -0.2, "rev-vdW-DF2": 1.1, "RPBE": -8.6, "ωB97M-V on a cluster": -0.7}, "spread_in_decades": 2.8}, {"celsius": 300, "log10_per_second": {"r²SCAN+rVV10": 1.8, "HSE06-D3(BJ)": -0.1, "rev-vdW-DF2": 0.9, "RPBE": -7.1, "ωB97M-V on a cluster": -0.5}, "spread_in_decades": 2.3}, {"celsius": 400, "log10_per_second": {"r²SCAN+rVV10": 1.6, "HSE06-D3(BJ)": 0.0, "rev-vdW-DF2": 0.9, "RPBE": -5.9, "ωB97M-V on a cluster": -0.4}, "spread_in_decades": 2.0}]}, {"of": "From the path's start over the saddle. The molecule can desorb instead, so this doesn't rank gases by how readily they react.", "rates": [{"celsius": 100, "log10_per_second": {"r²SCAN+rVV10": 8.4, "HSE06-D3(BJ)": 7.3, "rev-vdW-DF2": 8.5, "RPBE": null, "ωB97M-V on a cluster": 6.4}, "spread_in_decades": 2.1}, {"celsius": 200, "log10_per_second": {"r²SCAN+rVV10": 9.2, "HSE06-D3(BJ)": 8.4, "rev-vdW-DF2": 9.3, "RPBE": null, "ωB97M-V on a cluster": 7.6}, "spread_in_decades": 1.7}, {"celsius": 300, "log10_per_second": {"r²SCAN+rVV10": 9.7, "HSE06-D3(BJ)": 9.0, "rev-vdW-DF2": 9.8, "RPBE": null, "ωB97M-V on a cluster": 8.5}, "spread_in_decades": 1.3}, {"celsius": 400, "log10_per_second": {"r²SCAN+rVV10": 10.1, "HSE06-D3(BJ)": 9.5, "rev-vdW-DF2": 10.2, "RPBE": null, "ωB97M-V on a cluster": 9.0}, "spread_in_decades": 1.2}]}, {"of": "Backwards from the path's end over the saddle. The molecule can desorb instead, so this doesn't rank gases by how readily they react.", "rates": [{"celsius": 100, "log10_per_second": {"r²SCAN+rVV10": 2.7, "HSE06-D3(BJ)": 1.3, "rev-vdW-DF2": 2.6, "RPBE": null, "ωB97M-V on a cluster": 0.3}, "spread_in_decades": 2.4}, {"celsius": 200, "log10_per_second": {"r²SCAN+rVV10": 4.4, "HSE06-D3(BJ)": 3.3, "rev-vdW-DF2": 4.3, "RPBE": null, "ωB97M-V on a cluster": 2.5}, "spread_in_decades": 1.9}, {"celsius": 300, "log10_per_second": {"r²SCAN+rVV10": 5.5, "HSE06-D3(BJ)": 4.6, "rev-vdW-DF2": 5.4, "RPBE": null, "ωB97M-V on a cluster": 3.9}, "spread_in_decades": 1.6}, {"celsius": 400, "log10_per_second": {"r²SCAN+rVV10": 6.2, "HSE06-D3(BJ)": 5.5, "rev-vdW-DF2": 6.2, "RPBE": null, "ωB97M-V on a cluster": 4.9}, "spread_in_decades": 1.3}]}]}, "notes": ["HSE06-D3(BJ)'s exact exchange is on VASP's coarser grid (PRECFOCK = Fast). "], "states": {"about": "All of these are r²SCAN+rVV10's, unless a key names another method. An atom's number is its place in the cell, and a bonded neighbour is any atom within about 1.3 times the sum of the covalent radii, which at a saddle can be a mere contact. Energies count from the surface before the step, with any arriving gas far away. An imaginary wavenumber is from DFT's curvature along a direction that the optimiser's model gave, so its size is roughly a lower limit. Stiff vibrations are the harmonic ones above 1300 cm⁻¹, of the atoms around the reacting bonds alone. A slab's gap and edges are those of the whole thin slab at its k-points, surface states and underside included, so they aren't the material's own. Where a molecule has no bound empty level, its LUMO is a state of its box. The dipole is the whole cell's, and is positive where its positive end is on top. Bader's charges are from VASP's smooth valence density, in basins that critic2 found, and in tests lay up to 0.23 e from those of our DFT code (about 6% of Si's, and 10% of H's). ", "in_order": [{"state": "the surface before the step", "is": "a minimum", "lengths_Å": {"H93–Cl101": 2.51, "O92–H93": 0.96, "B100–Cl101": 1.77}, "stiff_vibrations_per_cm": [1357, 3783], "bonded_neighbours_Å": {"O92": "H93 0.96, Si71 1.61", "H93": "O92 0.96", "B100": "O99 1.35, O96 1.37, Cl101 1.77", "Cl101": "B100 1.77"}, "bader_charges_e": {"O92": -1.48, "H93": 0.68, "B100": 2.3, "Cl101": -0.7}, "gap_eV": {"r²SCAN+rVV10": 6.23, "HSE06-D3(BJ)": 7.32}, "band_edges_from_the_vacuum_eV": {"r²SCAN+rVV10": {"highest_filled": -8.36, "lowest_empty": -2.13}, "HSE06-D3(BJ)": {"highest_filled": -9.26, "lowest_empty": -1.94}}, "dipole_e_Å": -0.69}, {"state": "the arriving gas", "is": "a molecule of H₂O", "lengths_Å": {"O102–H103": 0.96}, "stiff_vibrations_per_cm": [1629, 3778, 3882], "bonded_neighbours_Å": {"O102": "H103 0.96, H104 0.96", "H103": "O102 0.96"}, "bader_charges_e": {"O102": -1.25, "H103": 0.62}, "homo_lumo_gap_eV": {"r²SCAN+rVV10": 7.19, "HSE06-D3(BJ)": 7.95}}, {"state": "the path's start", "is": "a minimum", "energy_eV": -0.54, "lengths_Å": {"B100–O102": 1.6, "H103–O92": 1.58, "H93–Cl101": 2.69, "O102–H103": 1.01, "O92–H93": 0.97, "B100–Cl101": 1.93}, "stiff_vibrations_per_cm": [1657, 2869, 3733, 3750], "bonded_neighbours_Å": {"O92": "H93 0.97, Si71 1.66", "H93": "O92 0.97", "B100": "O99 1.41, O96 1.42, O102 1.60, Cl101 1.93", "Cl101": "B100 1.93", "O102": "H104 0.97, H103 1.01, B100 1.60", "H103": "O102 1.01"}, "bader_charges_e": {"O92": -1.46, "H93": 0.69, "B100": 2.33, "Cl101": -0.72, "O102": -1.38, "H103": 0.71, "sum over the atoms from the gas": 0.01}, "gap_eV": {"r²SCAN+rVV10": 6.12, "HSE06-D3(BJ)": 7.08}, "dipole_e_Å": -0.57}, {"state": "the saddle", "is": "a saddle", "energy_eV": -0.14, "lengths_Å": {"B100–O102": 1.43, "H103–O92": 1.1, "H93–Cl101": 1.84, "O102–H103": 1.35, "O92–H93": 1.06, "B100–Cl101": 2.53}, "angles_deg": {"H103–O102–B100": 119, "Cl101–B100–O102": 92, "O102–H103–O92": 165, "H93–O92–H103": 93, "O92–H93–Cl101": 152, "B100–Cl101–H93": 85}, "stiff_vibrations_per_cm": [1379, 1599, 1779, 2393, 3753], "bonded_neighbours_Å": {"O92": "H93 1.06, H103 1.10, Si71 1.69", "H93": "O92 1.06", "B100": "O99 1.38, O96 1.38, O102 1.43", "Cl101": "none", "O102": "H104 0.97, B100 1.43", "H103": "O92 1.10"}, "bader_charges_e": {"O92": -1.43, "H93": 0.64, "B100": 2.37, "Cl101": -0.68, "O102": -1.41, "H103": 0.68}, "gap_eV": {"r²SCAN+rVV10": 5.49, "HSE06-D3(BJ)": 6.32}, "dipole_e_Å": -0.98}, {"state": "the path's end", "is": "a minimum", "energy_eV": -0.79, "lengths_Å": {"B100–O102": 1.38, "H103–O92": 0.98, "H93–Cl101": 1.3, "O102–H103": 1.76, "O92–H93": 2.01, "B100–Cl101": 4.77}, "stiff_vibrations_per_cm": [1347, 1384, 2685, 3522, 3772], "bonded_neighbours_Å": {"O92": "H103 0.98, Si71 1.62", "H93": "Cl101 1.30", "B100": "O99 1.37, O96 1.37, O102 1.38", "Cl101": "H93 1.30", "O102": "H104 0.97, B100 1.38", "H103": "O92 0.98"}, "bader_charges_e": {"O92": -1.49, "H93": 0.35, "B100": 2.39, "Cl101": -0.36, "O102": -1.43, "H103": 0.69}, "gap_eV": {"r²SCAN+rVV10": 6.42, "HSE06-D3(BJ)": 7.49}, "dipole_e_Å": -0.4}, {"state": "the surface after the step", "is": "a minimum", "lengths_Å": {"B100–O102": 1.38, "H103–O92": 0.97, "O102–H103": 1.98}, "stiff_vibrations_per_cm": [1354, 1374, 3743, 3776], "bonded_neighbours_Å": {"O92": "H103 0.97, Si71 1.61", "B100": "O99 1.37, O96 1.37, O102 1.38", "O102": "H104 0.96, B100 1.38", "H103": "O92 0.97"}, "bader_charges_e": {"O92": -1.46, "B100": 2.39, "O102": -1.45, "H103": 0.66}, "gap_eV": {"r²SCAN+rVV10": 6.38, "HSE06-D3(BJ)": 7.48}, "band_edges_from_the_vacuum_eV": {"r²SCAN+rVV10": {"highest_filled": -8.0, "lowest_empty": -1.61}, "HSE06-D3(BJ)": {"highest_filled": -8.94, "lowest_empty": -1.46}}, "dipole_e_Å": -0.26}, {"state": "the leaving gas", "is": "a molecule of HCl", "lengths_Å": {"H93–Cl101": 1.28}, "stiff_vibrations_per_cm": [2971], "bonded_neighbours_Å": {"H93": "Cl101 1.28", "Cl101": "H93 1.28"}, "bader_charges_e": {"H93": 0.29, "Cl101": -0.29}, "homo_lumo_gap_eV": {"r²SCAN+rVV10": 7.8, "HSE06-D3(BJ)": 8.31}}]}, "structures": {"about": "Positions in Å of the reacting groups and the atoms that hold them, with the vacuum along +z. The slab is periodic in its plane, so two bonded atoms may be printed a cell apart. The minima and saddles are r²SCAN+rVV10's.", "the path's start": "Si71 10.23 0.66 14.43; O92 11.24 0.94 15.72; H93 10.81 1.05 16.58; O96 9.61 4.42 14.71; O99 11.37 5.55 15.93; B100 10.66 4.36 15.67; Cl101 10.08 3.54 17.32; O102 11.82 3.40 15.17; H103 11.69 2.42 15.39; H104 12.63 3.72 15.60", "the saddle": "Si71 10.19 0.67 14.42; O92 11.16 1.10 15.74; H93 10.62 1.58 16.52; O96 9.71 4.35 14.60; O99 11.43 5.48 15.85; B100 10.87 4.31 15.35; Cl101 10.03 3.09 17.40; O102 11.88 3.32 15.10; H103 11.62 2.04 15.42; H104 12.68 3.63 15.54", "the path's end": "Si71 10.24 0.65 14.45; O92 11.06 0.70 15.85; H93 9.64 0.46 17.24; O96 9.46 4.38 14.76; O99 11.38 5.38 15.77; B100 10.49 4.35 15.66; Cl101 8.73 0.67 18.15; O102 10.64 3.29 16.53; H103 11.05 1.61 16.20; H104 11.33 3.50 17.16"}, "run_times": ["search for the lowest product with the learned potential PET-MAD and D3(BJ), 3 runs (103 to 105 atoms): 363 to 901 s each on 16 vCPUs (AMD EPYC, Intel Xeon).", "first guesses at the step's saddles with the learned potential PET-MAD and D3(BJ), 3 runs (103 to 105 atoms): 297 to 563 s each on 16 vCPUs (AMD EPYC, Intel Xeon).", "relaxations with a learned potential, and not DFT, 4 runs (101 to 104 atoms): 15 to 45 s each on one shared H100.", "checks of the proposed structures with the learned potential PET-MAD and D3(BJ), 4 runs (103 to 105 atoms): 27 to 291 s each on 8 vCPUs (AMD EPYC, Intel Xeon).", "search for the step's paths with the learned potential PET-MAD and D3(BJ) (104 atoms): 5,140 s on 16 vCPUs (AMD EPYC).", "searches for saddles and their ends with a learned potential, and not DFT, 3 runs (104 atoms): 4 to 95 s each on one shared H100.", "single points of a molecule or a capped cluster in HSE06-D3(BJ), ωB97M-V, r²SCAN+rVV10, in a triple-zeta basis, in PySCF, 5 runs (19 to 22 atoms): 142 to 190 s each on 16 vCPUs (AMD EPYC, Intel Xeon).", "single points of a molecule or a capped cluster in HSE06-D3(BJ), ωB97M-V, r²SCAN+rVV10, in a triple-zeta basis, in PySCF, 2 runs (2 to 3 atoms): 8 to 15 s each on 8 vCPUs (AMD EPYC)."]}